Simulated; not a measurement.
{"formula": "NiRhZnSn", "space_group": "F-43m", "property": "relaxed structure and formation energy", "method": {"name": "r²SCAN", "program": "dft", "known_error": "On alloys and other crystals with few anions or none in our tests, it missed measured formation enthalpies by 0.05 eV per atom and volumes by 1.5% on average. Its competing phases and elements may have used any of our builds. Put on one zero, their energies agreed within 0.13 meV per atom in nine of ten, but about one magnetic run in fifty ended in another state."}, "notes": ["A learned potential took the relaxation's first steps, and DFT finished it. No distortion of lower symmetry was looked for, except any that an order of spins or orbitals brings, so the crystal may be unstable against one.", "The values with spin–orbit coupling rest on a further run, with no atom moved. All the others leave it out.", "The hull is built from a list of measured and predicted phases of these elements, in the same method. Most of those were relaxed by a learned potential and then loosely by DFT, which in a few left the potential's cell as it was.", "In our tests the cohesive energies of 22 transition metals missed by 0.4 eV per atom on average, and a compound carries its elements' errors in proportion.", "The states at the Fermi level are averaged over about 0.1 eV.", "Our list of phases has no other structure of this formula, so none was compared.", "r²SCAN puts grey tin, the reference for Sn, about 0.1 eV per atom too far below white tin, the metal (against the real difference in Mehl et al., arXiv:2010.07168). So a metal's formation energy can be about 0.1 eV too high for each Sn atom, as our fit to measured intermetallics also finds, with a wide scatter. That changes its energy above the hull only where elemental Sn is a competing phase."], "structure": {"cell": {"a": 6.121}, "sites": [["Ni", "4a", 0, 0, 0], ["Rh", "4b", 0.5, 0.5, 0.5], ["Zn", "4c", 0.25, 0.25, 0.25], ["Sn", "4d", 0.75, 0.75, 0.75]], "relaxed_in": "r²SCAN", "before_relaxation": {"source": "a calculated one from the Open Quantum Materials Database", "space_group": "F-43m", "cell": {"a": 6.185}, "sites": [["Ni", "4a", 0, 0, 0], ["Rh", "4b", 0.5, 0.5, 0.5], ["Zn", "4c", 0.25, 0.25, 0.25], ["Sn", "4d", 0.75, 0.75, 0.75]]}}, "values": {"formation_energy_eV_per_atom": -0.293, "energy_above_hull_meV_per_atom": 95, "cohesive_energy_eV_per_atom": 4.0, "band_gap_eV": 0.0, "states_at_fermi_level_per_eV_per_atom": 0.6, "unenhanced_sommerfeld_coefficient_mJ_per_K2_per_mol_of_atoms": 1.43, "density_g_per_cm3": 10.01, "volume_Å3_per_atom": 14.33, "magnetic_order": "none", "formation_energy_with_spin_orbit_eV_per_atom": -0.29, "band_gap_with_spin_orbit_eV": 0.0, "states_at_fermi_level_with_spin_orbit_per_eV_per_atom": 0.61, "dimensions_of_bonding": 3, "is_polar": false, "nearest_neighbours_Å": {"Ni–Sn": 2.65, "Ni–Zn": 2.65, "Rh–Zn": 2.65}, "neighbours": {"Ni": "4 Zn at 2.65 Å, 4 Sn at 2.65 Å and 6 Rh at 3.06 Å", "Rh": "4 Zn at 2.65 Å, 4 Sn at 2.65 Å and 6 Ni at 3.06 Å", "Zn": "4 Ni at 2.65 Å, 4 Rh at 2.65 Å and 6 Sn at 3.06 Å", "Sn": "4 Ni at 2.65 Å, 4 Rh at 2.65 Å and 6 Zn at 3.06 Å"}, "lowest_mixture_of_other_formulas": [{"formula": "Rh3Zn2Sn", "space_group": "P-3m1", "share_of_atoms": 0.45, "formation_energy_eV_per_atom": -0.543, "structure_is_by_analogy": true}, {"formula": "Ni6Sn5", "space_group": "C2/c", "share_of_atoms": 0.275, "formation_energy_eV_per_atom": -0.226, "structure_is_from": "our own calculations"}, {"formula": "NiZn", "space_group": "P4/mmm", "share_of_atoms": 0.2, "formation_energy_eV_per_atom": -0.254, "structure_is_from": "the Materials Project"}, {"formula": "RhSn2", "space_group": "Fm-3m", "share_of_atoms": 0.075, "formation_energy_eV_per_atom": -0.407, "structure_is_by_analogy": true}], "energy_above_that_mixture_meV_per_atom": 95}, "notes_on_the_results": {"notes": ["The formation energy is relative to ferromagnetic fcc Ni, fcc Rh, hcp Zn and grey Sn.", "No lower state came from starting with parallel or opposed spins."]}, "run_times": {"relaxation_and_ground_state": ["The learned potential PET-OMat, first guess at the structure, which DFT may not use (4 atoms): 10 s on 4 vCPUs (AMD EPYC).", "r²SCAN single point, 7 runs: from 4 s (4 atoms, 8×8×8 k-mesh, spin-polarised, light settings) to 11 s (8 atoms, 256 k-points, spin-polarised, light settings) on 4 vCPUs, summing to 53 s.", "r²SCAN relaxation, 2 runs (4 atoms): 9 s (9×9×9 k-mesh, 5 steps) and 9 s (15×15×15 k-mesh, 4 steps) on 4 vCPUs.", "r²SCAN single point with band energies (4 atoms, 9×9×9 k-mesh, bands at 132 k-points): 6 s on 4 vCPUs (AMD EPYC).", "r²SCAN single point with density of states (4 atoms, 13×13×13 k-mesh): 10 s on 4 vCPUs (Intel Xeon).", "r²SCAN+SOC single point with density of states (4 atoms, 13×13×13 k-mesh): 10 s on 16 vCPUs (AMD EPYC).", "Together these used 9.1 vCPU-minutes."]}}